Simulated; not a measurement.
{"formula": "MgCd3O4", "space_group": "P-43m", "property": "band gap under pressure", "method": {"name": "r²SCAN, from cells of slightly less and more volume with the shape and atoms relaxed, at 0 K", "program": "dft", "known_error": "In our tests of r²SCAN on nine mostly stiff crystals without moments, the gap's dE/d ln V was on average 1.0 eV from the measured one and its dE/dP 7 meV per GPa, though a soft crystal's error per GPa can be many times that."}, "notes": ["The remaining notes are on the crystal's structure and ground state.", "The gap of an oxide of Zn, Cd, In or tetravalent Sn in r²SCAN is often half the real one."], "caution": "Some of these results are doubtful; see the notes after them.", "structure": {"cell": {"a": 4.938}, "sites": [["Mg", "1a", 0, 0, 0], ["Cd", "3c", 0, 0.5, 0.5], ["O", "4e", 0.2315, 0.2315, 0.2315]], "relaxed_in": "r²SCAN", "starting_structure": "a calculated one from the Alexandria database"}, "values": {"gap_slope_with_pressure_meV_per_GPa": 4.7, "gap_slope_with_log_volume_eV": -0.53, "least_direct_gap_slope_with_log_volume_eV": -1.04, "hydrostatic_bulk_modulus_GPa": 112}, "ground_state": {"method": "r²SCAN", "program": "dft", "energy_above_hull_meV_per_atom": 110, "band_gap_eV": 0.86, "magnetic_order": "none"}, "notes_on_the_results": {"notes": ["With 2% less and more volume (steps of 0.02 in ln V), and the shape and atoms relaxed, the pressure changes by +2.33 and −2.13 GPa, which is a bulk modulus of 112 GPa.", "The r²SCAN gap changes by +10 meV when squeezed and by −11 meV when stretched, so dE/d ln V is −0.53 eV and dE/dP is 4.7 meV per GPa.", "The least direct gap changes by +20 meV when squeezed and by −21 meV when stretched, so its dE/d ln V is −1.04 eV and its dE/dP is 9.3 meV per GPa.", "A slope of under 1 eV in the volume is within the method's error, so even its sign is unsure.", "The remaining notes are on the crystal's structure and ground state.", "Another structure of this formula, one built by analogy with a form of CaCd₃O₄, in space group Cmmm, lies 49 meV per atom below the crystal."]}, "run_times": {"this_property": ["r²SCAN relaxation in a fixed cell, 3 runs (8 atoms, 500 k-points): from 10 s (1 step) to 16 s (3 steps) on 4 vCPUs (AMD EPYC), summing to 40 s.", "r²SCAN single point with band energies, 3 runs (8 atoms, 256 k-points): from 7 s (bands at 14 k-points) to 8 s (bands at 19 k-points) on 4 vCPUs (AMD EPYC), summing to 23 s.", "Together these used 4.2 vCPU-minutes."]}}